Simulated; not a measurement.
{"fragment": "RuF3", "formula": "RuF3", "face": "RuAl(110)", "about": "Part of a network of reactions for the thermal atomic layer deposition of RuAl on itself. The slab was cut from the crystal at rev-vdW-DF2's lattice (a = 2.993 Å), and is 6.3 Å thick, with its lowest 50% of atoms held and Al and Ru outermost. In rev-vdW-DF2 its surface energy is 42% above that of the lowest face that was tried, (100), at chemical potentials midway between those of the film's equilibria with its two neighbouring solids. In rev-vdW-DF2's tests of this slab with Cl, CO and an adatom, a finer k-mesh than the energies' moved an energy of adsorption by up to 0.007 eV (0.4%), a wider cell (where the site was the same) by 0.01 eV (0.6%), and more held layers by 0.05 eV (2.7%), where the percentages are of those energies' mean size. The clean slab has no moment in rev-vdW-DF2, but r²SCAN+rVV10 has a magnetic state that is 1 meV an atom lower, which isn't used.", "method": "Plane-wave PAW DFT. rev-vdW-DF2 made the structures and vibrations, from starts that learned potentials proposed, and r²SCAN+rVV10, optB88-vdW and RPBE are single points on those structures. optB88-vdW is close kin to rev-vdW-DF2, so their agreement shows little, and RPBE has no dispersion, so it binds large fragments too weakly. A star marks what is adsorbed. Each fragment is alone in its cell on a clean face, where a film that grows is crowded and rough. Energies are electronic, with no zero-point energy unless they say so. The slab is Al32Ru32, with its lowest 32 atoms held, in a cell of 1.01 nm² by 22.5 Å, with a dipole correction. Its k-mesh is 2×2 shifted for structures and 3×3 for energies, which are extrapolated from a Gaussian smearing of 0.2 eV. Each energy had a search for lower electronic states. rev-vdW-DF2's also tested for a magnet, and the other methods have spin only where it found one. Free molecules and solids were relaxed in rev-vdW-DF2 too, in cells and meshes of their own, and each method has one cutoff for them and the slab. Atoms count as bonded within 1.22 times the sum of their covalent radii plus 0.1 Å, and hollows of different stacking aren't told apart. Wavenumbers are with the slab held still, so by the reduced mass the stretch of a bond to one of its atoms is too low, by up to about half where that atom is much the lighter.", "search": "The learned potential PET-MAD relaxed 112 starts, which were made by docking it at random sites. It then tried 64 changes to the lowest. Another learned potential relaxed 144 more starts. DFT relaxed 2 of the proposed structures.", "known_errors": ["Against 9 binding energies of H, O and small molecules on Ru, Rh and Ir, derived from measurements, the mean absolute error was 0.33 eV (29% of the mean size) in rev-vdW-DF2, 0.49 (43%) in r²SCAN+rVV10, 0.33 (29%) in optB88-vdW and 0.29 (25%) in RPBE. In rev-vdW-DF2, all of them were too strong. RPBE's error is mostly that of NH₃ and two alkanes, which it binds too weakly or not at all. In rev-vdW-DF2, 7 differences between them of over 0.2 eV (0.61 on average) were 25% off, and 100% had the right sign. So rev-vdW-DF2 missed our pass mark (0.2 eV and 25%, with differences under 50% off and 85% right in sign). Trends between faces are barely tested. No measured case had a halogen, a precursor or a large ligand, or was on Mo or a compound.", "In all 26 whole reactions that were checked against tabulated enthalpies (of metal halides, carbonyls and RuO₄), all four methods put the way from the gaseous precursor to the film too far uphill, by a mean 1.6 to 1.9 eV a molecule (47% to 57% of the mean size). Their spread doesn't show this error, and how it's shared among the steps is unknown.", "A random 75 early fragments were searched again, about three times as hard and from another seed. In rev-vdW-DF2 that found a state over 0.1 eV lower (3% of a mean formation energy) in 6 of them, by at most 0.8 eV. The larger ones among them had had about 50 to 65 starts on PET-MAD, where later ones have 112."], "first_starts_that_became_something_else_on_PET-MAD": {"RuF2* + F*": 61, "RuF* + 2 F*": 3}, "adsorption_energy_eV": {"reaction": "RuF3(g) → RuF3*", "unpaired_electrons_in_the_gas": 3, "rev-vdW-DF2": -5.39, "r²SCAN+rVV10": -5.24, "optB88-vdW": -5.39, "RPBE": -4.05, "range": "1.34 eV, 27% of their mean size (0.15 eV without RPBE)", "signs": "agree"}, "formation_energy_eV": {"reaction": "Ru(solid) + 3 HF(g) → RuF3* + 1.5 H2(g)", "rev-vdW-DF2": -0.95, "r²SCAN+rVV10": -1.23, "optB88-vdW": -1.29, "RPBE": -0.28, "range": "1.01 eV, 108% of their mean size (0.34 eV without RPBE)", "signs": "agree"}, "desorption": {"about": "Whole, by detailed balance with an ideal gas, assuming that every collision sticks with no barrier, on 15 sites a nm². It may react sooner. The adsorbate's atoms vibrate harmonically on a rigid slab, with imaginary modes and those under 50 cm⁻¹ raised to that, which understates the entropy of what is loosely bound.", "°C": [200, 300, 400], "rev-vdW-DF2_zero_point_change_on_adsorbing_eV": 0.06, "free_energy_of_adsorption_at_10_Pa_eV": {"rev-vdW-DF2": [-3.85, -3.54, -3.24], "r²SCAN+rVV10": [-3.7, -3.39, -3.09], "optB88-vdW": [-3.85, -3.54, -3.24], "RPBE": [-2.51, -2.2, -1.9]}, "log10_rate_constant_per_s": {"rev-vdW-DF2": [-37.2, -27.4, -20.5], "r²SCAN+rVV10": [-35.6, -26.1, -19.4], "optB88-vdW": [-37.2, -27.4, -20.5], "RPBE": [-22.9, -15.6, -10.5], "range": [14.3, 11.8, 10.0], "range_without_RPBE": [1.6, 1.3, 1.1]}}, "in_rev-vdW-DF2": {"bonded": "Ru to 2 Al and 2 Ru; F to 1 Al (×2)", "bonds_to_the_slab_Å": {"Ru1–Ru(s)": [2.39, 2.39], "Ru1–Al(s)": [2.82, 2.82], "F2–Al(s)": [1.82], "F4–Al(s)": [1.82]}, "own_bonds_Å": {"Ru1–F2": 2.07, "Ru1–F3": 1.88, "Ru1–F4": 2.07}, "bader_charge_e": -1.35, "bader_charges_e": {"Ru1": 0.79, "F2": -0.79, "F3": -0.56, "F4": -0.79}, "work_function_eV": {"clean": 4.91, "with_it": 5.93}, "d_band_centre_of_the_bonded_atoms_when_clean_eV": -0.83, "largest_move_of_a_slab_atom_Å": 0.23, "wavenumbers_cm-1": "66 87 117 128 153 201 207 360 366 435 445 603", "poses_and_their_eV_above_it_on_the_structures_mesh": [["Ru to 2 Al and 2 Ru; F to 1 Al (×2)", 0.0], ["Ru to 2 Al and 2 Ru; F to 1 Ru; F to 1 Al (×2)", 0.66]], "structure_Å": "Ru1 0.00 0.00 1.82; F2 -1.69 1.19 1.96; F3 0.00 0.00 3.70; F4 1.69 -1.19 1.96; Al(s) 1.86 -1.32 0.16; Al(s) -1.86 1.31 0.16; Ru(s) 0.87 1.22 -0.04; Ru(s) -0.87 -1.22 -0.04"}, "run_times": ["a search for a fragment's poses with the learned potential PET-MAD (68 atoms): 367 s on 16 vCPUs (AMD EPYC).", "relaxations with a learned potential, and not DFT (68 atoms): 13 s on one shared H100.", "rev-vdW-DF2 relaxation of a slab, 3 runs (64 to 68 atoms): 22 to 136 s each on 16 vCPUs (AMD EPYC, Intel Xeon).", "rev-vdW-DF2 single point on a slab, with a search for lower electronic states, 3 runs (64 to 68 atoms): 40 to 566 s each on 16 vCPUs (Intel Xeon).", "r²SCAN+rVV10 single point on a slab, with a search for lower electronic states, 2 runs (64 to 68 atoms): 60 to 170 s each on 16 vCPUs (AMD EPYC, Intel Xeon).", "optB88-vdW single point on a slab, with a search for lower electronic states, 2 runs (64 to 68 atoms): 28 to 61 s each on 16 vCPUs (AMD EPYC, Intel Xeon).", "RPBE single point on a slab, with a search for lower electronic states, 2 runs (64 to 68 atoms): 22 to 34 s each on 16 vCPUs (Intel Xeon).", "rev-vdW-DF2 force constants of an adsorbate by finite differences in the DFT code (68 atoms): 206 s on 16 vCPUs (AMD EPYC)."]}